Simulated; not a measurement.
{"formula": "CoPd5Pt6", "space_group": "Immm", "property": "relaxed structure and formation energy", "method": {"name": "r²SCAN", "program": "dft", "known_error": "On magnetic metals in our tests, it missed measured formation enthalpies by 0.08 eV per atom and volumes by 2% on average. Its competing phases and elements may have used any of our builds. Put on one zero, their energies agreed within 0.13 meV per atom in nine of ten, but about one magnetic run in fifty ended in another state."}, "notes": ["A learned potential took the relaxation's first steps, and DFT finished it. No distortion of lower symmetry was looked for, except any that an order of spins or orbitals brings, so the crystal may be unstable against one.", "The values with spin–orbit coupling rest on a further run, with no atom moved and the spins started along c. All the others leave it out.", "The hull is built from a list of measured and predicted phases of these elements, in the same method. Most of those were relaxed by a learned potential and then loosely by DFT, which in a few left the potential's cell as it was.", "In our tests the cohesive energies of 22 transition metals missed by 0.4 eV per atom on average, and a compound carries its elements' errors in proportion.", "The states at the Fermi level are averaged over about 0.1 eV.", "A label such as Pd1 counts that element's sites, in the structure's order.", "The formation energy is relative to ferromagnetic fcc Co (lower in r²SCAN than its usual form), fcc Pd (ferromagnetic in r²SCAN, unlike the real metal; the moments lower that metal by about 10 meV per Pd atom) and fcc Pt.", "Our list of phases has no other structure of this formula, so none was compared.", "r²SCAN puts the magnetic metals Cr, Fe and Co too low in energy beside many of their compounds, so one that has been made can seem unstable, most of all where that element is among its competing phases. In our tests, the formation energies of CoSb, Co₂P, Zr₂Co, HfCo₂, FeGe, FeSi and Cr₃Si lay about 0.1 to 0.2 eV per atom above measured ones, but those of Pt's alloys with Cr or Fe (CrPt₃, FePt, FePt₃ and Fe₃Pt) lay about as far below.", "r²SCAN can give a metal moments that are too large, or that the real one lacks, and can choose the wrong order."], "structure": {"cell": {"a": 3.877, "b": 7.868, "c": 11.69}, "sites": [["Co", "2a", 0, 0, 0], ["Pd", "2d", 0.5, 0, 0.5], ["Pd", "4i", 0, 0, 0.3354], ["Pd", "4j", 0.5, 0, 0.1636], ["Pt", "4h", 0, 0.2577, 0.5], ["Pt", "8l", 0, 0.2467, 0.1652]], "relaxed_in": "r²SCAN", "before_relaxation": {"source": "a calculated one from the Alexandria database", "space_group": "Immm", "cell": {"a": 3.9, "b": 7.92, "c": 11.791}, "sites": [["Co", "2a", 0, 0, 0], ["Pd", "2d", 0.5, 0, 0.5], ["Pd", "4i", 0, 0, 0.3343], ["Pd", "4j", 0.5, 0, 0.1636], ["Pt", "4h", 0, 0.2578, 0.5], ["Pt", "8l", 0, 0.2463, 0.1647]]}}, "values": {"formation_energy_eV_per_atom": -0.064, "energy_above_hull_meV_per_atom": 9, "cohesive_energy_eV_per_atom": 5.01, "band_gap_eV": 0.0, "states_at_fermi_level_per_eV_per_atom": 1.15, "unenhanced_sommerfeld_coefficient_mJ_per_K2_per_mol_of_atoms": 2.71, "density_g_per_cm3": 16.41, "volume_Å3_per_atom": 14.86, "magnetic_order": "ferromagnetic", "kind_of_order_is_decided_in_this_method": true, "net_moment_μB_per_formula_unit": 5.68, "formation_energy_with_spin_orbit_eV_per_atom": -0.062, "band_gap_with_spin_orbit_eV": 0.0, "states_at_fermi_level_with_spin_orbit_per_eV_per_atom": 1.22, "dimensions_of_bonding": 3, "is_polar": false, "nearest_neighbours_Å": {"Pd–Pt": 2.7, "Co–Pt": 2.72, "Pd–Pd": 2.73, "Pt–Pt": 2.74}, "neighbours": {"Co": "8 Pt (4 at 2.72 and 4 at 2.74 Å) and 4 Pd at 2.72 Å [cuboctahedron]", "Pd1": "4 Pd at 2.73 Å and 8 Pt (4 at 2.77 and 4 at 2.80 Å) [cuboctahedron]", "Pd2": "4 Pd (2 at 2.73 and 2 at 2.79 Å) and 8 Pt (6 at 2.78 and 2 at 2.79 Å) [cuboctahedron]", "Pd3": "8 Pt (2 at 2.70, 4 at 2.74 and 2 at 2.82 Å), 2 Co at 2.72 Å and 2 Pd at 2.79 Å [cuboctahedron]", "Pt1": "6 Pd (2 at 2.70, 2 at 2.79 and 2 at 2.80 Å), 2 Co at 2.72 Å and 4 Pt at 2.74 Å [cuboctahedron]", "Pt2": "4 Pt (2 at 2.74 and 2 at 2.77 Å), 1 Co at 2.74 Å and 7 Pd at 2.74 to 2.82 Å [cuboctahedron]"}, "shortest_distances_of_other_pairs_Å": {"Co–Co": 3.88}, "lowest_mixture_of_other_formulas": [{"formula": "CoPd2Pt5", "space_group": "I4/mmm", "share_of_atoms": 0.444, "formation_energy_eV_per_atom": -0.096, "structure_is_by_analogy": true}, {"formula": "Pd5Pt3", "space_group": "R-3m", "share_of_atoms": 0.444, "formation_energy_eV_per_atom": -0.035, "structure_is_from": "Alexandria"}, {"formula": "CoPdPt2", "space_group": "P4/mmm", "share_of_atoms": 0.111, "formation_energy_eV_per_atom": -0.133, "structure_is_by_analogy": true}], "energy_above_that_mixture_meV_per_atom": 9}, "run_times": {"relaxation_and_ground_state": ["The learned potential PET-OMat, first guess at the structure, which DFT may not use (12 atoms): 9 s on 4 vCPUs (Intel Xeon).", "r²SCAN single point, 2 runs (12 atoms): 35 s (48 k-points, spin-polarised) and 45 s (288 k-points, light settings) on 4 vCPUs (Intel Xeon).", "r²SCAN single point, 10 runs (spin-polarised): from 9 s (12 atoms, 288 k-points, light settings) to 6.4 min (48 atoms, 150 k-points) on 16 vCPUs, summing to 13 min.", "r²SCAN relaxation, 3 runs (spin-polarised, 4 steps): from 16 s (12 atoms, 288 k-points) to 2.3 min (48 atoms, 60 k-points) on 16 vCPUs, summing to 3.1 min.", "r²SCAN single point with band energies (12 atoms, 540 k-points, bands at 192 k-points, spin-polarised): 36 s on 16 vCPUs (AMD EPYC).", "r²SCAN single point with density of states (12 atoms, 128 k-points, 1,024-point k-mesh for the density of states, spin-polarised): 22 s on 16 vCPUs (AMD EPYC).", "r²SCAN+SOC single point with density of states (12 atoms, 128 k-points, 1,024-point k-mesh for the density of states): 47 s on 16 vCPUs (AMD EPYC).", "Together these used 4.8 vCPU-hours."]}}